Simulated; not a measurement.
{"material": "amorphous SiO₂/largely crystalline HfO₂ with an oxide layer of 75% Ca and 25% La", "family": "dipole layers between amorphous silica and largely crystalline hafnia", "design": {"dopant": "La", "codopant": "Ca", "share": 75}, "added_cations_1e14_per_cm2": {"Ca": 5.44, "La": 1.81}, "method": "Learned potentials made this structure. NEP89 quenched the two films, and PET-MAD relaxed them, and then, with every mass set to 25 u, melted the middle of the stack at 5000 K, held it at 3200 K for 4.5 ps, cooled it to 1400 K in 9 ps and then to 100 K, and relaxed it. r²SCAN at 500 eV (PAW, Γ point, dipole correction) then relaxed it for up to 12 steps, towards 0.12 eV/Å. Atoms tagged 0 stayed where the potentials put them, and those tagged 2 moved as one body. The undoped stacks' and crystalline oxides' values were calculated beforehand in the DFT code, with the same PAW files. A threshold shift is the vacuum step of a blank, which is the same stack with a layer of HfO₂, less this stack's.", "check_against_measurements": "This method missed its check: for six elements, differences between mean shifts were 0.32 V off, where 0.25 was allowed and predicting no change gives 0.44. That supports a large change's direction, and not its size. The other quantities are unchecked. No measured shift was compared for Ca.", "limits": "There is no silicon channel, gate metal or fixed charge, and the layer was put at the interface by hand. The potentials have no explicit long-range electrostatics. PET-MAD's energies favour large dipoles more than r²SCAN's do, so it probably exaggerates differences between layers. The slab's free faces can set its gap. The melt's height is fixed by an assumed volume for each oxide, which the added thickness mostly repeats.", "note": "This is one small glass. Its step scatters from glass to glass by 0.6 to 1.2 V, depending on the layer, so only the mean of many is a prediction. A state's shares are as the DFT code divides it among the atoms, and another division would give other shares.", "zero_of_the_shifts": "The blank only adds HfO₂ to HfO₂, which should shift nothing, yet its vacuum step lies 0.26 ± 0.05 V from that of the stack with no layer, for an unknown cause. So the zero of these shifts is unsure by about that much, and those from the blank were mostly more negative than the measured ones.", "threshold_shift_of_all_cells_V": {"mean": -0.811, "standard_error": 0.077, "cells": 128, "mean_from_the_stack_with_no_layer": -0.547}, "r2SCAN": {"vacuum_step_hafnia_less_silica_eV": 0.078, "slab_gap_eV": 3.879, "highest_filled_state_shares": {"O": 0.95, "Si": 0.0, "Hf": 0.05, "La": 0.0, "Ca": 0.0}, "lowest_empty_state_shares": {"O": 0.57, "Si": 0.09, "Hf": 0.03, "La": 0.15, "Ca": 0.16}, "threshold_shift_V": -1.223, "largest_force_left_eV_per_angstrom": 0.1, "dopants": {"Ca": {"effective_coordination_number": 4.6, "oxygen_bond_angstrom": 2.319, "share_of_its_oxygens_on_Si": 0.48, "share_of_its_oxygens_on_Hf": 0.52}, "La": {"effective_coordination_number": 4.63, "oxygen_bond_angstrom": 2.366, "share_of_its_oxygens_on_Si": 0.5, "share_of_its_oxygens_on_Hf": 0.5}}, "Si_O_Si_bridges": 43, "oxygens_on_one_Si": 10, "O_O_bonds": 0}, "structure_from_the_learned_potentials": {"cell_angstrom": [10.5, 10.5, 29.0], "elements": "O O O O O O O O O Si O O Si Si O Si Si Si O O O O O O O Si O O O O O Si O O O O O O O O O O Si Si Si O Si O O O Si O O O Si Si O O Si Si Si O Si O Si Si O O Si O Si Si O Hf O O Hf Hf Hf O O Hf Hf O O O O Hf O O O O Hf Hf Hf Hf Hf O O O O Hf Hf O O O Hf O Hf O O O Hf Hf O O Hf O O Hf O Hf O O O Hf Hf O O O O O O Hf O O O O O O O O O O La O O O Ca Ca Ca O Ca Ca O O O La O O Ca", "tags": "01101110110101000101001000100111001000011100110111111101000100000100111121112212122111121122111111222112222212221121222222121221111122122212111111111111111111111", "positions_angstrom": [[2.528, 2.356, 7.92], [2.37, 5.604, 13.469], [6.315, 1.931, 10.924], [9.384, 2.866, 5.647], [5.581, 2.869, 17.696], [2.468, 4.587, 11.059], [9.824, 10.204, 13.724], [5.701, 1.542, 8.305], [3.894, 2.291, 10.382], [2.408, 8.273, 9.894], [9.777, 0.232, 5.917], [2.392, 7.257, 11.171], [1.121, 2.605, 8.694], [0.274, 9.314, 14.77], [4.651, 5.591, 5.377], [5.046, 5.304, 8.532], [5.757, 1.38, 6.692], [10.132, 9.368, 9.853], [10.267, 6.33, 7.733], [8.212, 6.842, 11.914], [6.161, 8.542, 8.035], [0.676, 4.146, 8.537], [4.453, 9.969, 14.007], [8.3, 8.687, 6.365], [2.06, 7.514, 8.518], [2.782, 2.344, 6.301], [3.673, 7.735, 15.191], [6.246, 7.569, 5.592], [6.214, 5.723, 7.5], [9.859, 7.812, 10.181], [1.285, 9.482, 9.992], [9.503, 6.478, 11.024], [2.756, 3.814, 5.613], [6.211, 10.37, 6.218], [8.169, 1.418, 12.723], [10.495, 1.789, 7.852], [9.468, 9.701, 8.371], [2.093, 6.323, 6.208], [4.251, 1.66, 6.079], [3.93, 8.941, 9.754], [1.324, 2.306, 10.266], [6.386, 8.404, 10.632], [6.706, 8.83, 6.538], [8.045, 3.649, 6.234], [1.905, 5.877, 11.955], [3.468, 10.14, 16.273], [3.29, 5.213, 6.196], [5.893, 7.299, 13.062], [9.451, 10.276, 11.023], [4.87, 6.597, 9.47], [3.296, 9.268, 14.895], [5.562, 4.013, 9.363], [5.692, 1.9, 13.542], [0.26, 5.96, 11.903], [1.117, 7.121, 7.247], [6.835, 2.388, 12.474], [1.428, 1.684, 5.652], [7.371, 4.934, 5.405], [9.78, 4.975, 8.499], [2.55, 2.961, 11.152], [6.162, 5.963, 5.894], [6.855, 2.518, 6.257], [9.676, 9.382, 6.801], [8.59, 4.231, 7.674], [10.389, 1.69, 6.221], [5.362, 8.148, 9.414], [3.717, 4.89, 7.726], [0.492, 8.458, 6.555], [6.978, 7.909, 12.081], [9.17, 5.312, 9.949], [5.384, 2.441, 9.669], [8.769, 10.416, 12.499], [3.582, 9.074, 23.623], [3.627, 4.192, 17.933], [0.054, 2.796, 19.586], [1.993, 5.542, 17.858], [1.833, 2.673, 23.192], [1.833, 7.922, 23.19], [0.144, 4.233, 17.996], [7.084, 6.633, 23.559], [5.372, 5.412, 18.002], [3.582, 5.258, 22.092], [5.333, 7.921, 23.191], [1.802, 0.22, 18.194], [0.241, 4.718, 15.988], [1.801, 2.992, 17.768], [7.098, 5.491, 19.943], [0.086, 0.008, 22.092], [0.08, 8.016, 19.68], [2.608, 2.408, 12.656], [0.08, 3.824, 23.616], [5.331, 9.388, 21.803], [1.828, 1.716, 19.473], [5.353, 1.665, 19.519], [5.309, 6.867, 19.437], [0.104, 9.494, 18.254], [7.099, 4.217, 18.323], [7.082, 8.001, 19.678], [0.084, 6.634, 23.559], [3.584, 1.384, 23.565], [1.833, 4.137, 21.801], [7.071, 9.493, 18.231], [3.525, 9.514, 18.294], [8.835, 9.392, 21.799], [1.835, 1.411, 21.611], [8.836, 6.663, 21.605], [8.833, 2.671, 23.185], [0.084, 9.075, 23.616], [8.863, 1.673, 19.506], [7.08, 3.822, 23.612], [5.329, 1.409, 21.605], [7.084, 1.382, 23.556], [8.839, 6.905, 19.45], [1.863, 6.838, 19.448], [5.333, 6.66, 21.607], [8.839, 0.256, 18.078], [5.331, 2.672, 23.186], [8.832, 4.14, 21.798], [8.838, 1.412, 21.603], [0.082, 5.257, 22.09], [1.835, 6.659, 21.607], [7.083, 0.006, 22.09], [0.028, 0.264, 19.965], [3.583, 3.825, 23.618], [1.803, 8.214, 17.795], [7.082, 5.257, 22.09], [3.583, 0.007, 22.096], [0.137, 5.486, 19.787], [5.263, 0.287, 18.071], [6.955, 10.214, 16.134], [3.578, 5.504, 19.902], [3.609, 0.282, 19.977], [1.836, 9.386, 21.799], [8.834, 7.924, 23.187], [7.062, 0.254, 19.921], [3.582, 6.632, 23.562], [0.083, 1.383, 23.562], [5.33, 4.138, 21.796], [3.58, 8.021, 19.68], [7.083, 9.073, 23.616], [7.115, 2.82, 19.774], [3.645, 2.795, 19.482], [8.766, 5.486, 17.948], [8.802, 8.224, 17.787], [5.476, 5.137, 14.052], [0.022, 10.072, 16.175], [3.756, 3.985, 15.869], [5.361, 8.28, 17.81], [1.92, 3.65, 14.639], [5.947, 8.196, 15.291], [1.819, 6.62, 15.781], [7.007, 3.944, 12.698], [8.993, 6.327, 15.84], [4.23, 0.718, 12.253], [8.752, 2.936, 17.683], [10.47, 7.752, 14.906], [1.817, 9.515, 14.247], [5.154, 1.228, 15.853], [6.835, 6.059, 15.403], [7.597, 9.305, 12.705], [8.827, 1.008, 16.022]]}, "structure_after_r2SCAN": {"cell_angstrom": [10.5, 10.5, 29.0], "elements": "O O O O O O O O O Si O O Si Si O Si Si Si O O O O O O O Si O O O O O Si O O O O O O O O O O Si Si Si O Si O O O Si O O O Si Si O O Si Si Si O Si O Si Si O O Si O Si Si O Hf O O Hf Hf Hf O O Hf Hf O O O O Hf O O O O Hf Hf Hf Hf Hf O O O O Hf Hf O O O Hf O Hf O O O Hf Hf O O Hf O O Hf O Hf O O O Hf Hf O O O O O O Hf O O O O O O O O O O La O O O Ca Ca Ca O Ca Ca O O O La O O Ca", "tags": "01101110110101000101001000100111001000011100110111111101000100000100111121112212122111121122111111222112222212221121222222121221111122122212111111111111111111111", "positions_angstrom": [[2.528, 2.356, 7.92], [2.507, 5.551, 13.326], [6.415, 1.918, 10.788], [9.384, 2.866, 5.647], [5.81, 2.9, 17.251], [2.515, 4.586, 10.915], [10.006, 10.259, 13.442], [5.701, 1.542, 8.305], [3.928, 2.312, 10.307], [2.434, 8.296, 9.874], [9.777, 0.232, 5.917], [2.434, 7.27, 11.128], [1.121, 2.605, 8.694], [0.499, 9.338, 14.412], [4.651, 5.591, 5.377], [5.046, 5.304, 8.532], [5.757, 1.38, 6.692], [10.171, 9.381, 9.822], [10.267, 6.33, 7.733], [8.302, 6.853, 11.91], [6.161, 8.542, 8.035], [0.676, 4.146, 8.537], [4.698, 9.879, 13.638], [8.3, 8.687, 6.365], [2.06, 7.514, 8.518], [2.782, 2.344, 6.301], [3.843, 7.713, 14.883], [6.246, 7.569, 5.592], [6.214, 5.723, 7.5], [9.938, 7.828, 10.184], [1.322, 9.516, 9.953], [9.571, 6.482, 11.004], [2.756, 3.814, 5.613], [6.211, 10.37, 6.218], [8.184, 1.41, 12.677], [10.495, 1.789, 7.852], [9.468, 9.701, 8.371], [2.093, 6.323, 6.208], [4.251, 1.66, 6.079], [3.96, 8.959, 9.736], [1.339, 2.288, 10.251], [6.484, 8.403, 10.547], [6.706, 8.83, 6.538], [8.045, 3.649, 6.234], [1.978, 5.855, 11.857], [3.669, 10.149, 15.869], [3.29, 5.213, 6.196], [5.937, 7.288, 12.906], [9.428, 10.357, 10.87], [4.869, 6.602, 9.464], [3.511, 9.235, 14.522], [5.593, 4.036, 9.357], [5.655, 2.019, 13.272], [0.335, 5.916, 11.832], [1.117, 7.121, 7.247], [6.906, 2.422, 12.316], [1.428, 1.684, 5.652], [7.371, 4.934, 5.405], [9.78, 4.975, 8.499], [2.584, 2.968, 11.088], [6.162, 5.963, 5.894], [6.855, 2.518, 6.257], [9.676, 9.382, 6.801], [8.59, 4.231, 7.674], [10.389, 1.69, 6.221], [5.382, 8.146, 9.412], [3.717, 4.89, 7.726], [0.492, 8.458, 6.555], [7.056, 7.913, 11.998], [9.17, 5.336, 9.932], [5.418, 2.463, 9.628], [8.814, 10.438, 12.366], [3.802, 9.142, 23.168], [3.831, 4.272, 17.568], [0.274, 2.86, 19.14], [2.169, 5.571, 17.45], [2.053, 2.742, 22.738], [2.054, 7.991, 22.735], [0.335, 4.288, 17.597], [7.305, 6.701, 23.104], [5.573, 5.453, 17.601], [3.802, 5.327, 21.637], [5.554, 7.99, 22.736], [2.029, 0.261, 17.765], [0.394, 4.734, 15.588], [2.004, 3.021, 17.271], [7.327, 5.562, 19.475], [0.307, 0.077, 21.637], [0.292, 8.076, 19.266], [2.659, 2.399, 12.571], [0.301, 3.892, 23.161], [5.552, 9.457, 21.348], [2.043, 1.762, 19.024], [5.585, 1.732, 19.082], [5.54, 6.928, 19.006], [0.323, 9.544, 17.846], [7.314, 4.288, 17.851], [7.304, 8.074, 19.263], [0.304, 6.703, 23.104], [3.805, 1.452, 23.11], [2.054, 4.206, 21.346], [7.314, 9.555, 17.828], [3.736, 9.553, 17.893], [9.056, 9.461, 21.344], [2.056, 1.479, 21.156], [9.057, 6.732, 21.15], [9.053, 2.74, 22.73], [0.304, 9.144, 23.162], [9.075, 1.743, 19.06], [7.301, 3.89, 23.157], [5.55, 1.478, 21.15], [7.305, 1.451, 23.101], [9.054, 6.96, 19.006], [2.066, 6.898, 19.019], [5.553, 6.729, 21.152], [9.065, 0.312, 17.645], [5.552, 2.74, 22.731], [9.053, 4.209, 21.343], [9.059, 1.481, 21.148], [0.303, 5.326, 21.636], [2.056, 6.728, 21.152], [7.304, 0.074, 21.635], [0.253, 0.341, 19.516], [3.804, 3.893, 23.163], [2.011, 8.25, 17.38], [7.302, 5.326, 21.635], [3.804, 0.075, 21.641], [0.339, 5.549, 19.358], [5.479, 0.304, 17.683], [7.185, 10.235, 15.75], [3.784, 5.555, 19.45], [3.818, 0.35, 19.536], [2.056, 9.455, 21.344], [9.055, 7.993, 22.732], [7.299, 0.342, 19.476], [3.803, 6.701, 23.107], [0.304, 1.451, 23.107], [5.551, 4.207, 21.341], [3.799, 8.067, 19.26], [7.304, 9.142, 23.161], [7.337, 2.905, 19.318], [3.856, 2.843, 19.036], [9.0, 5.539, 17.5], [9.021, 8.28, 17.365], [5.495, 5.112, 13.852], [0.3, 10.134, 15.794], [3.981, 4.102, 15.511], [5.591, 8.312, 17.391], [2.05, 3.545, 14.574], [6.124, 8.152, 15.089], [1.975, 6.624, 15.406], [7.164, 3.959, 12.514], [9.167, 6.26, 15.327], [4.237, 0.71, 12.047], [8.969, 2.978, 17.227], [10.644, 7.791, 14.521], [2.038, 9.504, 13.838], [5.378, 1.225, 15.505], [6.975, 5.964, 15.169], [7.694, 9.294, 12.623], [9.059, 1.055, 15.599]]}, "run_times": ["melt and quench of 2 cells with the learned potential PET-MAD, 64 runs (161 atoms): 1,942 to 5,912 s each on 4 vCPUs (AMD EPYC, Intel Xeon).", "r²SCAN relaxation, 128 runs (161 atoms): 113 to 760 s each on 16 vCPUs (AMD EPYC, Intel Xeon).", "HSE06 single point, 4 runs (161 atoms): 579 to 783 s each on 16 vCPUs (AMD EPYC, Intel Xeon)."]}